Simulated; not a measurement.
{"formula": "(H3O)2SnF6·2H2O", "space_group": "P2_1/c", "property": "Mössbauer parameters", "of": {"nucleus": "119Sn"}, "method": {"name": "r²SCAN+rVV10", "program": "dft", "known_error": "In our tests its isomer shifts missed 27 measured ones by 0.12 mm/s on average, and its splittings were typically a quarter off, and too large for tin(II)."}, "notes": ["The parameters are for atoms at rest. Velocities are for the γ ray of 23.87 keV. The splitting has the sign of eQVzz, for the excited level's tabulated quadrupole moment Q of −132 mb (Stone, IAEA, INDC(NDS)-0833, 2021).", "The isomer shift is against CaSnO₃ or SnO₂, from the density at the nucleus by a straight line that is fitted to the measured shifts of 27 sites. How well it ranks similar crystals hasn't been tested.", "Spin–orbit coupling is left out, which can move the gradients at and beside Sn. In our tests it moved some heavy elements' by next to nothing, and Bi's in Bi₂Se₃ by over half.", "The remaining notes are on the crystal's structure and ground state.", "In a crystal of molecules, the gap in r²SCAN+rVV10 was typically 35 to 45% narrower than by G₀W₀ in our tests."], "structure": {"cell": {"a": 6.034, "b": 10.643, "c": 6.85, "beta": 107.54}, "sites": [["Sn", "2a", 0, 0, 0], ["O", "4e", 0.3133, 0.1166, 0.5632], ["O", "4e", 0.3729, 0.7344, 0.3039], ["H", "4e", 0.1995, 0.1183, 0.6408], ["H", "4e", 0.2305, 0.1304, 0.4157], ["H", "4e", 0.2284, 0.7201, 0.7891], ["H", "4e", 0.3717, 0.6628, 0.3943], ["H", "4e", 0.454, 0.1871, 0.6221], ["F", "4e", -0.0048, 0.6046, 0.7398], ["F", "4e", 0.103, 0.1467, 0.182], ["F", "4e", 0.3214, 0.5511, 0.5454]], "relaxed_in": "r²SCAN+rVV10", "starting_structure": "a guess, made by putting other elements into another crystal's structure, and relaxing or resizing it with learned potentials"}, "values": {"sites": {"Sn": {"isomer_shift_mm_per_s": -0.26, "quadrupole_splitting_mm_per_s": 0.51, "Vzz_1e21_V_per_m2": -5.83, "asymmetry": 0.57, "Vzz_axis": "towards a neighbouring F"}}}, "ground_state": {"method": "r²SCAN+rVV10", "program": "dft", "energy_above_hull_meV_per_atom": 0, "magnetic_order": "none"}, "notes_on_the_results": {"notes": ["By Löwdin's projections, Sn's valence shell holds 0.72 s and 1.21 p electrons, of which the p orbital along the axis of Vzz holds 0.40 electrons, and the two across it 0.40 each on average. These counts move charge from anions to cations, so they compare only between sites with like neighbours, and to about 0.03 electron. In our tests an imbalance of under 0.2 electron followed the gradient poorly. In a few test crystals an s electron was worth about +3.6 mm/s of shift, and a p electron −0.4."]}, "run_times": {"this_property": ["r²SCAN+rVV10 single point with electric field gradients (42 atoms, 90 k-points): 9 s on 16 vCPUs (AMD EPYC).", "r²SCAN+rVV10 single point (42 atoms, 90 k-points): 12 s on 16 vCPUs (AMD EPYC).", "Together these used 5.6 vCPU-minutes."]}}